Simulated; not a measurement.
{"formula": "Sr5MnFe4O10", "space_group": "Fmmm", "property": "Bader charges", "method": {"name": "r²SCAN+U (U = 1.7 eV on Mn and 2.5 eV on Fe), with Bader's analysis of the density", "program": "our DFT code", "known_error": "In our tests on over 100 crystals, our DFT code's and VASP's mean charges of an element differed by 0.01 e in the median, and by about 0.3 e at most, in perchlorates, where our DFT code's match a calculation with all the electrons."}, "notes": ["Sites are numbered by element in the order of the structure's list, and are given only where an element's atoms differ by 0.05 e or more.", "A Bader charge is not an oxidation state: in a salt it's usually smaller, and in an alloy it also counts how the atoms share the space.", "Our own script averages the atoms' charges, and gives any maximum of the density on a bond between two like atoms of a non-metal or metalloid to those atoms.", "The remaining notes are on the crystal's structure and ground state.", "In our tests on oxides, the gap in r²SCAN with a U missed measured ones by 0.5 eV on average, and was about as often too wide as too narrow.", "r²SCAN+U can choose the wrong magnetic order, or give one to a crystal that really has none."], "caution": "The crystal's structure or ground state is in some doubt; see the notes after the results.", "structure": {"cell": {"a": 6.904, "b": 8.031, "c": 39.998}, "sites": [["Sr", "8f", 0.25, 0.25, 0.25], ["Sr", "16j", 0.25, 0.25, 0.0498], ["Sr", "16j", 0.25, 0.25, 0.1499], ["Mn", "4a", 0, 0, 0], ["Mn", "4b", 0, 0, 0.5], ["Fe", "8i", 0, 0, 0.0999], ["Fe", "8i", 0, 0, 0.2], ["Fe", "8i", 0, 0, 0.3], ["Fe", "8i", 0, 0, 0.4], ["O", "8h", 0, 0.2383, 0], ["O", "8i", 0, 0, 0.0488], ["O", "8i", 0, 0, 0.1501], ["O", "8i", 0, 0, 0.25], ["O", "8i", 0, 0, 0.3502], ["O", "8i", 0, 0, 0.4492], ["O", "16m", 0, 0.2474, 0.1], ["O", "16m", 0, 0.2498, 0.3]], "relaxed_in": "r²SCAN+U (U = 1.7 eV on Mn and 2.5 eV on Fe)", "starting_structure": "a calculated one from the Materials Project"}, "values": {"mean_charges_e": {"Sr": 1.57, "Mn": 1.24, "Fe": 1.25, "O": -1.41}, "charges_of_unlike_sites_e": {"Mn1": 1.18, "Mn2": 1.29}, "mean_basin_volumes_Å3": {"Sr": 15.7, "Mn": 13.0, "Fe": 12.7, "O": 13.5}}, "ground_state": {"method": "r²SCAN+U", "program": "our DFT code", "energy_above_hull_meV_per_atom": 42, "magnetic_order": "ferrimagnetic"}, "notes_on_the_results": {"notes": ["The remaining notes are on the crystal's structure and ground state.", "The lowest calculated mixture of competing phases rests on the fitted energy of Fe, with which that metal's compounds are usually off by 0.1 eV for each of its atoms, and seldom by over 0.3. Alloys and other metal-rich compounds of Fe are left out in r²SCAN+U, and one of them might lower the mixture."]}, "run_times": {"this_property": ["Our DFT code, r²SCAN+U single point with Bader charges (40 atoms, 96 k-points, spin-polarised): 4.8 min on 16 vCPUs (AMD EPYC)."]}}